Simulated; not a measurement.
{"property": "core-level binding energies and their shifts (XPS)", "surface": "bare Co(0001)", "species": "Cl2 (chlorine), after a reaction on the surface. It is split into 2 × Cl (bonded to the surface's Co). Within the adsorbate 1 Cl–Cl bond opened.", "structure_from": "r²SCAN+rVV10 in our DFT code relaxed it, after a search with a learned potential. That search was for the whole adsorbate and met this product on the way, so other products may lie lower, and the barrier to it wasn't calculated. In that functional it lies at -5.26 eV from the clean slab and the free adsorbate.", "series": ["Core levels of the products of the adsorption of the halogens on bare Co(0001), changing the halogen", "Core levels of the products of the adsorption of chlorinating gases on bare Co(0001), changing the gas", "Core levels of the products of the adsorption of Cl2 on the close-packed faces of bare metals, changing the metal", "Core levels of the products of the adsorption of Cl2 on the metals, nitrides and oxides that meet in selective deposition, changing the surface"], "slab": "The slab was cut from the bulk crystal, with 4 atomic layers. The lowest 2 are held at the bulk's places. Here its cell has 64 Co and 2 Cl in all, on 0.84 nm², which makes 1.19 of the added species per nm².", "definition": "A binding energy is the energy that takes one electron out of that atom's core shell, with the other electrons relaxed and the nuclei held, as in the main line of an X-ray photoelectron spectrum (XPS). It counts from the Fermi level. For a shift from a gas, the clean face's work function is added. A shift is this line less the other, so that a positive one is a higher binding energy. Its initial-state part is the change in the depth of the shell's Kohn–Sham level without a hole, and its final-state part is the rest, which is negative where the hole is better screened. Satellites, multiplets and vibrations are left out.", "method": "Plane-wave PAW DFT in VASP 6.6.1, in r²SCAN, RPBE and PBEsol, all on that one structure, with a cutoff of 450 eV, real-space projectors, Gaussian smearing of 0.15 eV, a shifted 3×3 mesh, and the Coulomb kernel cut off across the vacuum. The PAW files are Co and Cl_GW. Each energy is the difference of two self-consistent total energies, with and without the hole (ΔSCF). The hole is spherical and has no spin, and the rest of the core is frozen. The runs are spin-polarised, with a free moment. The electron goes to the Fermi level. Our own classical correction, for a charge and its mirror image with the calculated dipole, takes out the repulsion of the hole's periodic images. Charges are Bader's, from critic2, and count the hole's own. They're only a rough guide to a shift, since a hole makes its atom's basin swell, and the border between two atoms of one element moves easily. So a species' gain of Bader electrons overstates what the hole draws from the slab, most of all where its atom is bonded to the surface. A bond here is a distance within about 0.4 Å of the sum of two covalent radii.", "scale": "The calculation gives only differences, so each functional is made to match one measured line of each element, which no shift depends on: Cl 2p3/2 at 207.39 eV in HCl gas (as given by Beach, 1985); Co 2p3/2 at 778.06 eV from the Fermi level in CoTe₂ (as given by Shelke et al., 2025).", "known_errors": "Our lab check was on faces of metals, clean and with atoms or small molecules. r²SCAN missed 19 measured shifts of the substrate's own top atoms by 0.07 eV on average, or 20% of their mean size (RPBE by 0.06 eV and PBEsol by 0.06 eV), and by 0.1 at most, and had the right sign in 15 of the 15 of 0.2 eV or more. It missed 34 binding energies by 0.20 eV on average, or 0.05% (RPBE by 0.26 eV and PBEsol by 0.27 eV), and by 0.7 at most. In a change of those from one species or surface to another it missed by 0.29 eV, or 23% of the changes' mean size. That met our own marks. The scale of Co is set in a metallic crystal, and carries over to other materials less well. On such scales r²SCAN's binding energies of gases were off from measurements by -0.1 to +0.1 eV for Sn, -1.2 to -0.3 eV for Ti, -1.1 to -0.3 eV for Cr, +0.3 to +0.4 eV for Fe and +0.2 to +0.9 eV for Co (at most 0.3%), and no other element was tested. A distance between such a line and another element's has that error too, and shifts between like compounds should be surer. On the molecules by which we chose the PAW files, r²SCAN's shifts differed on average from those of all-electron PySCF, whose whole core relaxes, by 0.09 eV for Cl (3%; 7 molecules; 0.03 eV in the final-state part alone) and 0.04 eV for Co (5%; 2 molecules; 0.17 eV in the final-state part alone). In tests on Al, Cu or Ru, a line moved by 0.02 eV on average and 0.07 at most with the holes twice as far apart, at the same coverage (6 holes, in PBEsol); by 0.01 eV on average and 0.02 at most with a finer k-mesh (6 holes, in PBEsol); by 0.04 eV on average and 0.14 at most with a cutoff of 600 eV and exact projectors (6 holes, in r²SCAN). At the top of a tall species the holes' distance moved one by 0.11 eV. No thicker slab of a metal was tested. No shift of a surface species from a free molecule was checked against measurements, and such a one also has the error of the face's vacuum level. The lines are for this coverage, and include the field of the species in the other cells. In three PBEsol tests outside metals, a quarter of the coverage moved a line by 0.14 to 0.37 eV, or 14 to 27% of the species' change to the vacuum level. A line also depends on its structure: bonds 0.02 Å shorter moved one molecule's Hf 4f by 0.22 eV.", "substrate": {"about": "Its own lines are of a hole in a supercell of 36 atoms of the bulk crystal, at the slab's calculated lattice. The scales' crystals have lattices of their own, so even a pure metal's line can differ a little from the one that sets its scale.", "binding_energy_eV": {"Co 2p3/2": {"r²SCAN": 778.42, "RPBE": 778.29, "PBEsol": 778.35}}, "clean_face's_work_function_eV": {"r²SCAN": 5.01, "RPBE": 4.78, "PBEsol": 5.1}, "work_function_with_the_species_in_r²SCAN_eV": 5.0}, "lines": [{"line": "Cl 2p3/2", "atom": "Cl1", "which_is": "Cl, bonded to 3 Co of the surface", "atoms_like_it_with_itself": 2, "bond_lengths_ang": {"surface Co": [2.33, 2.33, 2.34]}, "height_over_the_clean_face's_outermost_heavy_atom_ang": 1.9, "binding_energy_eV": {"r²SCAN": 198.67, "RPBE": 198.72, "PBEsol": 198.73}, "shifts": [{"from": "free Cl2's Cl bonded to Cl", "eV": {"r²SCAN": -4.24, "RPBE": -4.34, "PBEsol": -4.08}, "initial-state_part_in_r²SCAN_eV": -0.56, "final-state_part_in_r²SCAN_eV": -3.68}], "in_r²SCAN": {"bader_charge_without_and_with_the_hole_e": [-0.54, -0.04], "species'_gain_of_bader_electrons_with_the_hole": 0.53, "correction_for_the_hole's_images_already_included_eV": -0.01}}, {"line": "Co 2p3/2", "atom": "Co2", "which_is": "surface Co bonded to 9 Co, and to Cl of the species", "atoms_like_it_with_itself": 6, "bond_lengths_ang": {"Co": "2.43 to 2.50", "species Cl": [2.33]}, "height_over_the_clean_face's_outermost_heavy_atom_ang": 0.1, "doubt": "The atom has a moment, so its measured line is split by the hole's spin, and this is only about the mean of those parts.", "binding_energy_eV": {"r²SCAN": 778.23, "RPBE": 778.09, "PBEsol": 778.14}, "shifts": [{"from": "the substrate's own line", "eV": {"r²SCAN": -0.18, "RPBE": -0.2, "PBEsol": -0.21}, "initial-state_part_in_r²SCAN_eV": -0.2, "final-state_part_in_r²SCAN_eV": 0.02}], "in_r²SCAN": {"bader_charge_without_and_with_the_hole_e": [0.12, 0.0], "moment_without_and_with_the_hole_muB": [1.83, 0.51], "range_of_the_like_atoms'_initial-state_shifts_from_this_one_eV": [-0.03, 0.04], "correction_for_the_hole's_images_already_included_eV": 0.0}}], "agreement_of_the_functionals": {"shifts_whose_sign_they_agree_on": 2, "shifts_whose_sign_they_disagree_on": 0, "their_mean_span": "0.14 eV, or 6% of the shifts' mean size"}, "clean_face's_top_atoms'_binding_energies_in_r²SCAN_eV": ["Co bonded to 9 Co, 0.0 Å deep: 778.28", "Co bonded to 12 Co, 1.9 Å deep: 778.47"], "structure": {"about": "In Å, with z along the outward normal. The atoms with lines are numbered, and the rest of the species and the slab's nearest atoms follow.", "cell_ang": [[9.853, 0.0, 0.0], [-4.927, 8.533, 0.0], [0.0, 0.0, 18.0]], "atoms": ["Cl1 0.00 0.00 0.00", "Co2 3.72 -0.71 -1.80", "Cl 3.71 0.73 0.02", "Co 4.96 1.43 -1.80", "Co 1.25 -0.76 -1.81", "Co 2.49 1.46 -1.82", "Co -1.26 -0.72 -1.82", "Co 0.01 1.47 -1.81", "Co 2.47 0.01 -3.76", "Co 4.94 0.02 -3.78", "Co 3.71 -2.11 -3.80", "Co 4.94 -2.83 -1.89", "Co 2.49 -2.84 -1.90", "Co 6.20 -0.72 -1.91", "Co 7.39 1.45 -1.90", "Co 0.02 -2.86 -1.90", "Co 3.70 3.61 -1.89", "Co 1.24 -2.11 -3.81", "Co 3.71 2.14 -3.78", "Co 6.17 -2.12 -3.82"]}, "run_times": ["the ground state of a slab in VASP, in PBEsol and then RPBE and then r²SCAN (66 atoms): 3,886 s on 16 vCPUs (AMD EPYC).", "a core hole of a slab in VASP, in PBEsol and then RPBE and then r²SCAN, 2 runs (66 atoms): 3,728 to 6,143 s each on 16 vCPUs (AMD EPYC)."]}